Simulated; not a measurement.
{"material": "Fd-3m ScNi₂(100) on Pm-3m ZrRu(110)", "family": "joints between two conductors", "design": {"substrate": "ZrRu", "film": "ScNi2", "fit": 1}, "method": "One abrupt interface between two stoichiometric slabs in vacuum, at 0 K, with the film strained to the substrate. Indices are on the axes of each space group's standard setting. Each crystal was relaxed beforehand in r²SCAN+rVV10 in VASP. The learned potential PET-MAD ranked its faces and endings, and with D3 chose the arrangement, and but for magnetic metals and some other magnets set the film's thinning and inner displacements and each slab's far face, which DFT holds as they are. r²SCAN+rVV10 in our DFT code (PAW, 480 eV, dipole correction) relaxed up to 6 Å on each side of the interface, and the same atoms of each slab alone, for up to three pairs of endings. The values are those of the pair with the highest work of separation less the cost of its two cuts, which is the potential's less what the bare slabs gain in DFT.", "check_against_measurements": {"summary": "The works were compared with published values for 30 pairs. The 6 pairs of solid elements, whose values rest on estimated surface energies, were 0.27 J/m² off (root mean square), but the 24 of a metal on a carbide, nitride or boride, mostly measured as liquid drops and then raised by 28% (the median by which the solid metals' calculated surface energies exceed their liquids' measured surface tensions), were 1.3 J/m² too high on average, and their differences hardly beat predicting none (1.15 against 1.26 J/m²). The work functions of 41 faces, nearly all of elements, were 0.31 eV off, and 0.11 eV too low on average. Works between other compounds, and the distance, are unchecked. About a fifth of the library was added after this comparison: most of its magnets, ordered alloys and semimetals, every crystal of over 24 atoms, and those with Pr, Nd or a noble gas.", "properties": {"work of separation": {"bar": "missed, with an error in a change of 1.18 J/m², against a bar of 0.45 and 1.44 for predicting no change", "least_change_taken_as_resolved": "1.45 J/m²"}, "contact potential": {"bar": "missed, with an error in a change of 0.41 eV, against a bar of 0.30 and 0.82 for predicting no change", "least_change_taken_as_resolved": "0.45 eV"}}}, "warnings": ["Nothing tests how far the two crystals would react in time, or whether this interface could be grown. Other faces, endings or oxygen contents can give very different values."], "substrate": {"formula": "ZrRu", "space_group": "Pm-3m", "lattice_lengths_A": [3.254, 3.254, 3.254], "face": "(110)", "cells_in_the_ending": 1, "outer_planes_before_relaxing": "ZrRu, ZrRu at 2.3 Å", "on_the_relaxed_bare_face": "each element's outermost atom lies at a depth of 0.0 Å for Zr and 0.2 Å for Ru", "bare_work_function_eV": 4.29}, "film": {"formula": "ScNi2", "space_group": "Fd-3m", "lattice_lengths_A": [6.838, 6.838, 6.838], "face": "(100)", "cells_in_the_ending": 1, "outer_planes_before_relaxing": "Ni₂, Sc at 0.9 Å, Ni₂ at 1.7 Å, Sc at 2.6 Å", "on_the_relaxed_bare_face": "each element's outermost atom lies at a depth of 0.0 Å for Ni and 0.5 Å for Sc", "note": "The lattice lengths are the unstrained crystal's, and the bare levels the strained film's.", "bare_work_function_eV": 4.37}, "fit": "2 cells of ScNi₂(100) on 3 of ZrRu(110), with [011] along [1-10], in 44.9 Å² and 72 atoms; the film is strained by +0.9% and −4.8% in the plane and +2.2% along its normal", "values": {"work_of_separation_J_per_m2": 3.8, "shortest_distance_across_A": 2.47, "contact_potential_eV": 0.08}, "standard_errors": {}, "definitions": {"work_of_separation_J_per_m2": "The energy to part the interface into two relaxed slabs, with the film still strained.", "shortest_distance_across_A": "The shortest distance between an atom of the substrate and one of the film.", "contact_potential_eV": "The film's work function less the substrate's, on the bare faces that join."}, "search": ["the learned potential PET-MAD, with D3's dispersion, relaxed 30 placings of 3 pairs of endings, and has a work of separation of 4.12 J/m² for this one", "ZrRu ends, before relaxing and in one cell of its face, in ZrRu, ZrRu at 2.3 Å", "ScNi₂ ends, before relaxing and in one cell of its face, in Ni₂, Sc at 0.9 Å, Ni₂ at 1.7 Å, Sc at 2.6 Å"], "other_endings": ["in the same DFT with ScNi₂ ending in Ni, Sc at 0.9 Å, Ni₂ at 1.7 Å, Sc at 2.6 Å (the cut goes through a plane of Ni₂, and leaves it partly filled, with Ni), which ranks 0.25 J/m² behind: contact potential −0.46 eV and work of separation 3.83 J/m², with a bare work function of 3.84 eV for ScNi₂ and Ni–Ru nearest across (its joined cell's furthest atom, of Ni, moved 0.97 Å)", "in the same DFT with ScNi₂ ending in Sc, Ni₂ at 0.9 Å, Sc at 1.7 Å, Ni₂ at 2.6 Å, which ranks 0.26 J/m² behind: contact potential −0.98 eV and work of separation 3.57 J/m², with a bare work function of 3.31 eV for ScNi₂ and Sc–Ru nearest across (its joined cell's furthest atom, of Ru, moved 0.31 Å)"], "bonding": "shortest distance across 2.47 Å (Ni–Zr, the film's atom first); contacts within 1.17 times their covalent radii and 0.7 Å of both atoms' shortest: Ni–Zr 13.4 per nm² at 2.47–2.89 Å, Ni–Ru 8.9 per nm² at 2.66–2.69 Å, Sc–Ru 6.7 per nm² at 2.95–3.02 Å, Sc–Zr 2.2 per nm² at 3.04 Å", "structure": {"cell_A": [[0.0, 4.602, 0.0], [-9.762, 0.0, 0.0], [0.0, 0.0, 35.84]], "symbols": "Zr Ru Zr Ru Zr Ru Zr Ru Zr Ru Zr Ru Zr Ru Zr Ru Zr Ru Zr Ru Zr Ru Zr Ru Zr Ru Zr Ru Zr Ru Sc Ni Ni Sc Ni Ni Sc Ni Ni Sc Ni Ni Sc Ni Ni Sc Ni Ni Sc Ni Ni Sc Ni Ni Sc Ni Ni Sc Ni Ni Sc Ni Ni Sc Ni Ni Sc Ni Ni Sc Ni Ni", "substrate_atoms": 30, "positions_from_the_learned_potential_A": [[-6.5, 0.0, 6.71], [-4.87, 2.3, 6.96], [-6.5, 2.3, 9.02], [-4.88, 4.6, 9.04], [-6.51, 0.0, 11.36], [-4.88, 2.3, 11.36], [-6.51, 2.28, 13.7], [-4.9, 0.01, 13.64], [-6.47, 4.52, 16.04], [-4.87, 2.36, 15.89], [-3.25, 0.0, 6.71], [-1.62, 2.3, 6.96], [-3.25, 2.3, 9.02], [-1.63, 4.6, 9.04], [-3.25, 0.0, 11.36], [-1.63, 2.3, 11.36], [-3.25, 2.35, 13.64], [-1.61, 0.02, 13.64], [-3.25, 0.12, 15.85], [-1.63, 2.36, 15.88], [-9.76, 0.0, 6.71], [-8.13, 2.3, 6.96], [-9.76, 2.3, 9.02], [-8.14, 4.6, 9.04], [0.0, 0.0, 11.36], [-8.14, 2.3, 11.36], [-9.76, 2.28, 13.7], [-8.14, 4.58, 13.68], [-0.03, 4.52, 16.04], [-8.13, 2.31, 15.94], [-5.67, 0.97, 29.13], [-2.06, 3.27, 28.29], [-4.41, 3.27, 28.29], [-3.23, 0.97, 27.41], [-5.68, 2.12, 26.63], [-5.68, 4.42, 26.62], [-3.23, 3.27, 25.66], [-4.46, 0.97, 24.86], [-2.01, 0.97, 24.86], [-5.68, 3.27, 24.01], [-3.23, 4.43, 23.14], [-3.24, 2.13, 23.13], [-5.65, 0.97, 22.19], [-2.02, 3.28, 21.42], [-4.45, 3.28, 21.42], [-3.23, 0.86, 20.42], [-5.57, 2.13, 19.73], [-5.76, 4.42, 19.71], [-3.23, 3.01, 18.34], [-4.53, 0.77, 18.0], [-1.93, 0.76, 17.99], [-0.79, 0.97, 29.13], [-6.94, 3.27, 28.29], [-9.29, 3.27, 28.29], [-8.11, 0.97, 27.41], [-0.79, 2.12, 26.63], [-0.8, 4.42, 26.62], [-8.12, 3.27, 25.66], [-9.34, 0.97, 24.86], [-6.89, 0.97, 24.86], [-0.79, 3.27, 24.01], [-8.12, 4.42, 23.14], [-8.12, 2.11, 23.14], [-0.82, 0.97, 22.19], [-6.9, 3.27, 21.42], [-9.33, 3.26, 21.42], [-8.11, 1.05, 20.53], [-0.89, 2.13, 19.72], [-0.72, 4.42, 19.72], [-8.12, 3.48, 18.62], [-9.31, 1.24, 18.07], [-6.91, 1.26, 18.05]], "relaxed_positions_A": [[-6.5, 0.0, 6.71], [-4.87, 2.3, 6.96], [-6.5, 2.3, 9.02], [-4.88, 4.6, 9.04], [-6.51, 0.0, 11.36], [-4.88, 2.3, 11.36], [-6.51, 2.28, 13.69], [-4.9, 0.01, 13.63], [-6.48, 4.54, 16.02], [-4.87, 2.4, 15.88], [-3.25, 0.0, 6.71], [-1.62, 2.3, 6.96], [-3.25, 2.3, 9.02], [-1.63, 4.6, 9.04], [-3.25, 0.0, 11.36], [-1.63, 2.3, 11.36], [-3.25, 2.34, 13.64], [-1.61, 0.01, 13.62], [-3.25, 0.11, 15.85], [-1.64, 2.4, 15.88], [-9.76, 0.0, 6.71], [-8.13, 2.3, 6.96], [-9.76, 2.3, 9.02], [-8.14, 4.6, 9.04], [0.0, 0.0, 11.36], [-8.14, 2.3, 11.36], [-9.76, 2.28, 13.69], [-8.13, 4.58, 13.66], [-0.02, 4.54, 16.02], [-8.13, 2.33, 15.92], [-5.67, 0.98, 29.17], [-2.06, 3.28, 28.33], [-4.41, 3.28, 28.32], [-3.23, 0.98, 27.45], [-5.68, 2.12, 26.66], [-5.68, 4.43, 26.66], [-3.24, 3.28, 25.69], [-4.46, 0.98, 24.9], [-2.01, 0.98, 24.9], [-5.68, 3.28, 24.04], [-3.24, 4.43, 23.16], [-3.24, 2.13, 23.15], [-5.65, 0.98, 22.24], [-2.02, 3.27, 21.43], [-4.46, 3.28, 21.43], [-3.24, 0.83, 20.45], [-5.58, 2.12, 19.74], [-5.76, 4.42, 19.71], [-3.23, 2.99, 18.35], [-4.54, 0.77, 17.99], [-1.94, 0.76, 17.99], [-0.79, 0.98, 29.17], [-6.94, 3.28, 28.33], [-9.29, 3.28, 28.32], [-8.11, 0.98, 27.45], [-0.8, 2.12, 26.66], [-0.8, 4.43, 26.66], [-8.12, 3.28, 25.69], [-9.34, 0.98, 24.9], [-6.89, 0.98, 24.9], [-0.8, 3.28, 24.04], [-8.12, 4.43, 23.15], [-8.12, 2.13, 23.16], [-0.82, 0.98, 22.24], [-6.9, 3.28, 21.43], [-9.34, 3.28, 21.43], [-8.12, 1.07, 20.56], [-0.89, 2.12, 19.74], [-0.72, 4.42, 19.71], [-8.13, 3.5, 18.63], [-9.32, 1.26, 18.05], [-6.91, 1.28, 18.05]], "largest_force_eV_per_A": 0.011}, "run_times": ["structure search with the learned potential PET-MAD and D3 (72 atoms): 132 s on 16 vCPUs (Intel Xeon).", "r²SCAN+rVV10 relaxation of a slab in our DFT code, 7 runs (30 to 72 atoms): 40 to 177 s each on 16 vCPUs (AMD EPYC).", "r²SCAN+rVV10 single point of a slab in our DFT code, 7 runs (30 to 72 atoms): 34 to 299 s each on 16 vCPUs (AMD EPYC)."]}